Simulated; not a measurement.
{"formula": "CaRhZnSi2", "space_group": "I-4m2", "property": "relaxed structure and formation energy", "method": {"name": "r²SCAN", "program": "dft", "known_error": "On alloys and other crystals with few anions or none in our tests, it missed measured formation enthalpies by 0.05 eV per atom and volumes by 1.5% on average. Its competing phases and elements may have used any of our builds. Put on one zero, their energies agreed within 0.13 meV per atom in nine of ten, but about one magnetic run in fifty ended in another state."}, "notes": ["A learned potential took the relaxation's first steps, and DFT finished it. No distortion of lower symmetry was looked for, except any that an order of spins or orbitals brings, so the crystal may be unstable against one.", "The hull is built from a list of measured and predicted phases of these elements, in the same method. Most of those were relaxed by a learned potential and then loosely by DFT, which in a few left the potential's cell as it was.", "In our tests the cohesive energies of 22 transition metals missed by 0.4 eV per atom on average, and a compound carries its elements' errors in proportion.", "The states at the Fermi level are averaged over about 0.1 eV.", "The formation energy is relative to fcc Ca, fcc Rh, hcp Zn and diamond Si.", "Our list of phases has no other structure of this formula, so none was compared."], "structure": {"cell": {"a": 4.068, "c": 10.192}, "sites": [["Ca", "2a", 0, 0, 0], ["Rh", "2c", 0, 0.5, 0.25], ["Zn", "2d", 0, 0.5, 0.75], ["Si", "4e", 0, 0, 0.3824]], "relaxed_in": "r²SCAN", "before_relaxation": {"source": "a calculated one from the Open Quantum Materials Database", "space_group": "I-4m2", "cell": {"a": 4.089, "c": 10.254}, "sites": [["Ca", "2a", 0, 0, 0], ["Rh", "2c", 0, 0.5, 0.25], ["Zn", "2d", 0, 0.5, 0.75], ["Si", "4e", 0, 0, 0.3835]]}}, "values": {"formation_energy_eV_per_atom": -0.636, "energy_above_hull_meV_per_atom": 61, "cohesive_energy_eV_per_atom": 4.3, "band_gap_eV": 0.0, "states_at_fermi_level_per_eV_per_atom": 0.5, "unenhanced_sommerfeld_coefficient_mJ_per_K2_per_mol_of_atoms": 1.18, "density_g_per_cm3": 5.21, "volume_Å3_per_atom": 16.86, "magnetic_order": "none", "dimensions_of_bonding": 3, "is_polar": false, "nearest_neighbours_Å": {"Si–Si": 2.4, "Rh–Si": 2.44, "Zn–Si": 2.44, "Ca–Si": 3.12}, "neighbours": {"Ca": "8 Si at 3.12 Å, 4 Rh at 3.26 Å and 4 Zn at 3.26 Å", "Rh": "4 Si at 2.44 Å, 4 Zn at 2.88 Å and 4 Ca at 3.26 Å", "Zn": "4 Si at 2.44 Å, 4 Rh at 2.88 Å and 4 Ca at 3.26 Å", "Si": "1 Si at 2.40 Å, 2 Rh at 2.44 Å, 2 Zn at 2.44 Å and 4 Ca at 3.12 Å"}, "lowest_mixture_of_other_formulas": [{"formula": "CaRh2Si2", "space_group": "I4/mmm", "share_of_atoms": 0.5, "formation_energy_eV_per_atom": -1.046, "structure_is_from": "the Materials Project"}, {"formula": "Ca2Zn5Si3", "space_group": "P4mm", "share_of_atoms": 0.364, "formation_energy_eV_per_atom": -0.361, "structure_is_by_analogy": true}, {"formula": "Ca3Zn2Si4", "space_group": "P-62m", "share_of_atoms": 0.082, "formation_energy_eV_per_atom": -0.519, "structure_is_from": "our own calculations"}, {"formula": "Si", "share_of_atoms": 0.054}], "energy_above_that_mixture_meV_per_atom": 61}, "notes_on_the_results": {"notes": ["No lower state came from starting with parallel or opposed spins."]}, "run_times": {"relaxation_and_ground_state": ["The learned potential PET-MAD, first guess at the structure, which DFT may not use (5 atoms): 10 s on 4 vCPUs (AMD EPYC).", "r²SCAN single point, 10 runs: from 7 s (5 atoms, 392 k-points, light settings) to 19 s (10 atoms, 200 k-points, spin-polarised, light settings) on 4 vCPUs (AMD EPYC), summing to 1.7 min.", "r²SCAN single point (10 atoms, 288 k-points, spin-polarised, light settings): 11 s on 16 vCPUs (AMD EPYC).", "r²SCAN relaxation, 2 runs (5 atoms): 12 s (512 k-points, 4 steps) and 18 s (1,125 k-points, 5 steps) on 4 vCPUs (AMD EPYC).", "r²SCAN single point with band energies (5 atoms, 512 k-points, bands at 284 k-points): 19 s on 4 vCPUs (AMD EPYC).", "Together these used 14 vCPU-minutes."]}}